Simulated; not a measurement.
{"formula": "Cr2MnCo", "space_group": "Pmmm", "property": "orbital make-up of the electronic states", "method": {"name": "r²SCAN, with Löwdin's projections of the states", "program": "our DFT code", "known_error": "In our tests on 61 crystals, our DFT code and VASP agreed within 0.05 eV on a centre and 1 point on a share nine times in ten, but another choice of orbitals often changes a share by 10 to 60% of itself, and typically moves a centre by 0.1 eV, or by 0.3 for an early metal's d and 0.7 for a metal's p."}, "notes": ["Our DFT code projects the states on free atoms' orbitals, made orthogonal by Löwdin's method, and our own script averages over energy, so counts and shares are approximate.", "A shell's centre is the mean energy of the middle 80% of its filled states, over all its element's atoms, and its marks are the means around their 10% and 90% points. Its count includes its share of the bonds, so a formally empty shell has one too.", "Energies are from the Fermi level, and states are counted down to −12 eV, or −17 for Cr 3d. A shell may have gaps between its marks, so its centre is a mean and needn't be a level. Weight in a distant band can pull a mark far out, and the centre too.", "Densities of states are of both spins, and are converged to about 5%, except beside narrow peaks and in dips. Those at the Fermi level are averaged over about 0.1 eV, so beside a steep edge they take in its tail.", "The rest of the states lies in shells that aren't named, such as most elements' outer s, or in no orbital, as between the atoms. Most metals' empty p shells aren't projected on, so their neighbours' counts and shares take in part of that weight.", "The remaining notes are on the crystal's structure and ground state.", "r²SCAN puts the magnetic metals Cr, Fe and Co too low in energy beside many of their compounds, so one that has been made can seem unstable, most of all where that element is among its competing phases.", "r²SCAN can give a metal moments that are too large, or that the real one lacks, and can choose the wrong order.", "r²SCAN's large moments on Cr made several metals' volumes over 5% too large in our tests."], "structure": {"cell": {"a": 2.958, "b": 4.056, "c": 4.12}, "sites": [["Cr", "1a", 0, 0, 0], ["Cr", "1f", 0.5, 0.5, 0], ["Mn", "1d", 0.5, 0, 0.5], ["Co", "1g", 0, 0.5, 0.5]], "relaxed_in": "r²SCAN", "starting_structure": "a calculated one from the Alexandria database"}, "values": {"filled_shells": {"Cr 3d": {"electrons_per_atom": 5.1, "centre_eV": -2.26, "lower_mark_eV": -4.0, "upper_mark_eV": -0.7}, "Mn 3d": {"electrons_per_atom": 5.7, "centre_eV": -2.61, "lower_mark_eV": -4.2, "upper_mark_eV": -0.9}, "Co 3d": {"electrons_per_atom": 7.8, "centre_eV": -1.9, "lower_mark_eV": -3.8, "upper_mark_eV": -0.7}}, "states_at_the_fermi_level_per_eV_per_atom": 0.46, "mean_states_per_eV_per_atom_in_ranges_from_the_fermi_level": {"−1.5 to 0 eV": 1.41, "−0.3 to 0 eV": 0.67, "0 to 0.3 eV": 0.3, "0 to 1.5 eV": 0.57}, "shares_at_the_fermi_level_percent": {"Cr 3d": 41, "Co 3d": 26, "Mn 3d": 18, "the rest": 15}, "states_at_the_fermi_level_per_eV_per_atom_of_its_element": {"Cr 3d": 0.38, "Mn 3d": 0.33, "Co 3d": 0.47}}, "ground_state": {"method": "r²SCAN", "program": "our DFT code", "energy_above_hull_meV_per_atom": 83, "magnetic_order": "ferrimagnetic"}, "notes_on_the_results": {"notes": ["Within 1.5 eV of the Fermi level the density of states, per eV and atom and averaged over about 0.1 eV, is highest (2.18) at −1.25 eV. Within 1.5 eV of the Fermi level it is lowest (0.28) at +0.20 eV."]}, "run_times": {"this_property": ["Our DFT code, r²SCAN single point with density of states (4 atoms, 972 k-points, 5,632-point k-mesh for the density of states, spin-polarised): 30 s on 16 vCPUs (AMD EPYC)."]}}